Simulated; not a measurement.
{"formula": "Mn3Fe3Te2O16", "space_group": "P1", "property": "Bader charges", "method": {"name": "r²SCAN+U (U = 1.7 eV on Mn and 2.5 eV on Fe), with Bader's analysis of the density", "program": "our DFT code", "known_error": "In our tests on over 100 crystals, our DFT code's and VASP's mean charges of an element differed by 0.01 e in the median, and by about 0.3 e at most, in perchlorates, where our DFT code's match a calculation with all the electrons."}, "notes": ["Sites are numbered by element in the order of the structure's list, and are given only where an element's atoms differ by 0.05 e or more.", "A Bader charge is not an oxidation state: in a salt it's usually smaller, and in an alloy it also counts how the atoms share the space.", "Our own script averages the atoms' charges, and gives any maximum of the density on a bond between two like atoms of a non-metal or metalloid to those atoms.", "The values leave out spin–orbit coupling.", "The remaining notes are on the crystal's structure and ground state.", "In our tests on oxides, the gap in r²SCAN with a U missed measured ones by 0.5 eV on average, and was about as often too wide as too narrow.", "r²SCAN+U can choose the wrong magnetic order, or give one to a crystal that really has none."], "caution": "The crystal's structure or ground state is in some doubt; see the notes after the results.", "structure": {"cell": {"a": 5.883, "b": 5.925, "c": 9.127, "alpha": 91.4, "beta": 90.98, "gamma": 119.55}, "sites": [["Mn", "1a", 0, 0, 0], ["Mn", "1a", 0.009, 0.5078, 0.0051], ["Mn", "1a", 0.181, 0.3374, 0.5047], ["Fe", "1a", 0.4994, 0.0099, 0.0052], ["Fe", "1a", 0.6752, 0.8297, 0.5043], ["Fe", "1a", 0.6768, 0.336, 0.5007], ["Te", "1a", 0.1676, 0.8228, 0.2813], ["Te", "1a", 0.5, 0.5044, 0.7813], ["O", "1a", 0.012, 0.9859, 0.3937], ["O", "1a", 0.0197, 0.5118, 0.3947], ["O", "1a", 0.146, 0.8166, 0.9055], ["O", "1a", 0.1871, 0.3581, 0.8909], ["O", "1a", 0.2996, 0.1078, 0.1458], ["O", "1a", 0.3061, 0.674, 0.135], ["O", "1a", 0.342, 0.6325, 0.6351], ["O", "1a", 0.3437, 0.2099, 0.6372], ["O", "1a", 0.488, 0.9835, 0.3912], ["O", "1a", 0.4839, 0.4839, 0.4012], ["O", "1a", 0.6555, 0.8249, 0.8915], ["O", "1a", 0.6583, 0.3444, 0.8946], ["O", "1a", 0.7862, 0.6409, 0.648], ["O", "1a", 0.8536, 0.1834, 0.0921], ["O", "1a", 0.8596, 0.1781, 0.5935], ["O", "1a", 0.8709, 0.6516, 0.1423]], "relaxed_in": "r²SCAN+U (U = 1.7 eV on Mn and 2.5 eV on Fe)", "starting_structure": "a calculated one from the Alexandria database"}, "values": {"mean_charges_e": {"Mn": 1.95, "Fe": 1.94, "Te": 3.41, "O": -1.16}, "charges_of_unlike_sites_e": {"Mn1": 1.85, "Mn2": 2.01, "Mn3": 2.0, "O1": -1.21, "O2": -1.2, "O3": -1.09, "O4": -1.19, "O5": -1.17, "O6": -1.09, "O7": -1.1, "O8": -1.11, "O9": -1.24, "O10": -1.12, "O11": -1.23, "O12": -1.21, "O13": -1.19, "O14": -1.1, "O15": -1.13, "O16": -1.1}, "mean_basin_volumes_Å3": {"Mn": 7.3, "Fe": 7.8, "Te": 8.7, "O": 13.4}}, "ground_state": {"method": "r²SCAN+U", "program": "our DFT code", "energy_above_hull_meV_per_atom": 106, "magnetic_order": "ferrimagnetic", "kind_of_order_is_decided_in_this_method": false}, "notes_on_the_results": {"notes": ["The remaining notes are on the crystal's structure and ground state.", "The magnetic order is undecided, since the lowest states are too close to rank with confidence.", "The gap depends on the order: in r²SCAN+U and on the same k-points, another state, with opposed spins and no net moment, has a gap that is 0.09 eV narrower."]}, "run_times": {"this_property": ["Our DFT code, r²SCAN+U single point with Bader charges (24 atoms, 168 k-points, spin-polarised): 2.5 min on 16 vCPUs (AMD EPYC)."]}}